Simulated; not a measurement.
{"reaction": "Co(acac)(C2H4)2 + H2 → CoH(C2H4)2 + Hacac", "what": "Exchange of acac in (acetylacetonato)bis(ethylene)cobalt with H2, in the gas", "ligands": {"acac": "acetylacetonato", "C2H4": "ethylene"}, "about": "Each species is calculated as one uncharged molecule in vacuum, in its lowest form found, whatever its form in a real solid, liquid or vapour. Molecules are chosen to fill series, and some have never been made.", "series": ["Exchange of acac in M(acac)(C2H4)2 with H2, in the gas", "Exchange of X in Co(C2H4)2X with H2, in the gas"], "method": {"program": "The DFT code, in Gaussian basis sets, with all electrons and scalar relativity (X2C).", "structures": "Shapes, conformers and spins were searched with the learned potential OrbMol-v2. The lowest few of each spin were then relaxed in PBE0-D3(BJ), which also gave the harmonic vibrations. That used x2c-TZVPPall on C and H, and the energies' basis on other atoms.", "energies": "Single points on those structures, each with a search for lower electronic states, in x2c-TZVPPall (quadruple zeta from K on) with added diffuse functions, and with no counterpoise correction. Open shells are unrestricted, and so is a singlet where that lowers it. Each species has the spin that is lowest in ωB97M-V, which is the main method. ωB97M(2) is a double hybrid. Its second-order term can fail badly for a partly filled d shell, above all in the first row.", "CCSD(T)": "On restricted Hartree–Fock orbitals, in x2c-TZVPPall, plus MP2's change on going to x2c-QZVPPall with added diffuse functions. Hf to Hg instead have cc-pwCVTZ-PP and cc-pwCVQZ-PP, with core potentials. The valence is correlated, with any shells just under it, and the rest is frozen. It isn't extrapolated to a complete basis.", "thermal_terms": "An ideal gas at 1 bar, of rigid rotors with PBE0-D3(BJ)'s unscaled harmonic vibrations. The entropy of modes under about 100 cm⁻¹ is damped by Grimme's formula. Only one conformer counts, so entropies and free energies of floppy molecules are rough. All the methods share these terms, and the spin–orbit shift.", "charges_and_bond_orders": "Intrinsic charges and spin populations come from the DFT code's own form of intrinsic atomic orbitals, and bond orders are Wiberg–Mayer indices in similar orbitals.", "spin_orbit_coupling": "Only degenerate radicals' first-order lowering is counted, from their PBE0 orbitals, or for a free atom from the DFT code's built-in PBE atom."}, "check_against_measurements": "This reaction counts as unchecked, as the check had too few cases like it. On 30 measured exchange enthalpies (nearly all the mean, per ligand, of replacing all of a centre's halides, methyls or hydrides with HF or water), ωB97M-V is off by a mean of 5 kJ/mol (11%), and passes the marks that were set beforehand.", "check_of_the_search": "Of 139 random reactions that were searched again, with 2.5 times the effort and other random starts, 0 of 263 species and 2 of 32 saddles came out over 4 kJ/mol lower. The largest fall in a barrier was 41 kJ/mol (13%). The reaction enthalpies moved by a mean of 0.1 kJ/mol (0.04%). That leaves out 1 whose repeat hadn't ended.", "doubts": ["Some of these results are doubtful; see the notes after them."], "products_less_reactants": {"enthalpy_at_298_K_kJ_per_mol": {"ωB97M-V": 142.1, "PBE0-D3(BJ)": 131.3, "r²SCAN-D4": 149.9, "ωB97M(2)": 161.9, "CCSD(T)": 164.4}, "agreement": "The 5 values agree on its sign. They span 33 kJ/mol, or 23% of ωB97M-V's.", "its_parts_kJ_per_mol": {"ωB97M-V electronic energy": 135.4, "spin–orbit shift": 0.0, "PBE0-D3(BJ) zero-point energy": 14.0, "heating to 298 K": -7.2}, "PBE0-D3(BJ)_entropy_at_298_K_J_per_mol_K": 72, "ωB97M-V_Gibbs_energy_at_1_bar_kJ_per_mol": {"298 K": 121, "500 K": 104, "700 K": 89}, "D3(BJ)_dispersion's_part_of_PBE0's_value_kJ_per_mol": 14.0}, "barrier": {"path": "One step, in the reactant's spin, in which one molecule of the co-reactant binds to the centre, and passes a hydrogen to the leaving ligand's donor atom. No other mechanism was searched, and one may be faster. Oxidative addition followed by reductive elimination, a common path on a centre with d electrons to spare, wasn't searched.", "search": "It's the lowest found in 32 tries with the learned potential OrbMol-v2, refined in PBE0-D3(BJ). Only the potential's own saddle, which lies close by, was followed downhill to both sides.", "check_against_measurements": "This kind of step is unchecked, as the check had no such case. A check on 9 measured activation energies (of β-hydride elimination from alkyls of B, Al and Ga, and of the decay of SiH4, Si2H6 and GeH4) missed its marks, as only 5 gave a saddle in PBE0. With ωB97M-V added for such saddles, 9 of the same cases give one, and ωB97M-V is off by a mean of 10 kJ/mol (6.3%), and most on Si2H6, whose saddle lies under its products. Its changes between like molecules are 83% off, and too few are clear for a verdict.", "notes": ["In enthalpy the saddle lies below the separate products, so parting those takes more than this barrier."], "from_the_separate_reactants_to_the_saddle_without_tunnelling": {"enthalpy_at_298_K_kJ_per_mol": {"ωB97M-V": 119.8, "PBE0-D3(BJ)": 103.4, "r²SCAN-D4": 104.4, "ωB97M(2)": 115.3, "CCSD(T)": 123.6}, "agreement": "The 5 values agree on its sign. They span 20 kJ/mol, or 17% of ωB97M-V's.", "its_parts_kJ_per_mol": {"ωB97M-V electronic energy": 118.8, "spin–orbit shift": 0.0, "PBE0-D3(BJ) zero-point energy": 7.0, "heating to 298 K": -6.1}, "PBE0-D3(BJ)_entropy_at_298_K_J_per_mol_K": -103, "ωB97M-V_Gibbs_energy_at_1_bar_kJ_per_mol": {"298 K": 150, "500 K": 174, "700 K": 199}, "D3(BJ)_dispersion's_part_of_PBE0's_value_kJ_per_mol": -2.7}, "saddle_in_PBE0-D3(BJ)": {"imaginary_wavenumber_cm⁻¹": 896, "breaking": [{"bond": "H–H", "length_Å": 1.021, "order": 0.44}, {"bond": "Co–O", "length_Å": 3.148, "order": 0.04}], "forming": [{"bond": "O–H", "length_Å": 1.213, "order": 0.39}, {"bond": "Co–H", "length_Å": 1.638, "order": 0.23}], "moving_hydrogen's_intrinsic_charge_e": 0.23, "centre's_intrinsic_charge_e": 1.04, "atoms_Å": "Co 0.000 0.000 0.000; C 3.117 -4.028 -1.421; C 2.432 -2.710 -1.209; O 1.536 -2.731 -0.304; C 2.844 -1.620 -1.972; C 2.549 -0.255 -1.784; C 3.303 0.739 -2.626; O 1.751 0.237 -0.953; H 3.558 -4.352 -0.476; H 2.372 -4.776 -1.697; H 3.891 -3.983 -2.183; H 3.596 -1.834 -2.717; H 3.852 1.415 -1.968; H 2.586 1.347 -3.182; H 3.996 0.271 -3.323; C -1.152 0.512 -1.663; C -1.385 1.400 -0.636; H -0.433 0.742 -2.440; H -1.848 -0.286 -1.881; H -2.280 1.330 -0.029; H -0.861 2.350 -0.593; C 0.027 0.764 1.959; C 0.174 -0.602 1.990; H 0.895 1.416 1.948; H -0.917 1.233 2.204; H -0.653 -1.253 2.241; H 1.156 -1.064 1.998; H -0.319 -1.539 -0.459; H 0.611 -1.949 -0.362"}}, "rates": {"method": "Transition-state theory for this one path, with no tunnelling or recrossing, for a free precursor molecule in 100 Pa of the co-reactant. It's capped where the step or its reverse would outrun the collisions of hard spheres 5 Å across. Oxidative addition followed by reductive elimination, a common path on a centre with d electrons to spare, wasn't searched. It's the forward rate alone, in the high-pressure limit, so a small molecule at a reactor's pressure can be far slower, and a surface far faster. The rates aren't checked against measurements, and an error of 10 kJ/mol changes one 8-fold at 300 °C. The methods share their entropies, whose error can be tenfold too, and isn't in the spread.", "200 °C": {"log10_of_the_rate_per_s": {"ωB97M-V": -8.9, "PBE0-D3(BJ)": -7.0, "r²SCAN-D4": -7.2, "ωB97M(2)": -8.4, "CCSD(T)": -9.3}, "spread_across_methods_in_powers_of_ten": 2.2, "in_ωB97M-V": {"set_by": "the saddle", "ΔH_kJ_per_mol": 117, "log10_of_the_prefactor_of_exp(−ΔH/RT)_per_s": 4.1}}, "300 °C": {"log10_of_the_rate_per_s": {"ωB97M-V": -6.6, "PBE0-D3(BJ)": -5.1, "r²SCAN-D4": -5.2, "ωB97M(2)": -6.2, "CCSD(T)": -6.9}, "spread_across_methods_in_powers_of_ten": 1.8, "in_ωB97M-V": {"set_by": "the saddle", "ΔH_kJ_per_mol": 116, "log10_of_the_prefactor_of_exp(−ΔH/RT)_per_s": 4.0}}, "400 °C": {"log10_of_the_rate_per_s": {"ωB97M-V": -5.0, "PBE0-D3(BJ)": -3.7, "r²SCAN-D4": -3.8, "ωB97M(2)": -4.7, "CCSD(T)": -5.3}, "spread_across_methods_in_powers_of_ten": 1.6, "in_ωB97M-V": {"set_by": "the saddle", "ΔH_kJ_per_mol": 116, "log10_of_the_prefactor_of_exp(−ΔH/RT)_per_s": 4.0}}}, "species": [{"species": "Co(acac)(C2H4)2", "name": "(acetylacetonato)bis(ethylene)cobalt", "formula": "C9H15CoO2", "spin": "triplet", "⟨S²⟩_in_ωB97M-V": 2.072, "spins_tried": ["singlet", "triplet"], "electronic_energies_of_other_low_spins_over_this_one_kJ_per_mol": {"singlet": {"ωB97M-V": 40.5, "PBE0-D3(BJ)": 48.8, "r²SCAN-D4": 17.1, "ωB97M(2)": -69.8}}, "starts_relaxed": {"by the learned potential": 66, "by DFT, until clearly higher": 5}, "in_PBE0-D3(BJ)": {"bonds_to_the_centre": [{"ligand": "acac", "count": 1, "binds": "by 2 of its 2 possible donor atoms", "distances_Å": {"Co–O": [1.922, 2.025]}, "sum_of_those_bonds'_orders": 0.52, "ligand's_intrinsic_charge_e": -0.7}, {"ligand": "C2H4", "count": 2, "binds": "by 2 of its 2 possible donor atoms", "distances_Å": {"Co–C": [2.059, 2.153]}, "sum_of_those_bonds'_orders": 0.71, "ligand's_intrinsic_charge_e": -0.2}], "angles_degrees": {"C2H4–Co–C2H4": [115], "C2H4–Co–O": [99, 120], "O–Co–O": [95]}, "centre's_charge_e": {"intrinsic": 1.1, "Bader": 0.99}, "centre's_intrinsic_spin_population": 2.08, "dipole_moment_D": 0.42, "highest_filled_level_eV": -5.61, "orbital_gap_eV": 4.69, "zero_point_energy_kJ_per_mol": 577.9, "entropy_at_298_K_J_per_mol_K": 523, "strongest_harmonic_infrared_bands_[cm⁻¹,km/mol]": [[1294, 110], [1451, 192], [1510, 159], [1568, 403], [1652, 511]], "atoms_Å": "Co 0.000 0.000 0.000; C 2.164 -3.280 -1.480; C 1.801 -1.853 -1.187; O 0.726 -1.698 -0.532; C 2.642 -0.836 -1.641; C 2.452 0.545 -1.454; C 3.475 1.489 -2.023; O 1.490 1.082 -0.845; H 2.263 -3.824 -0.538; H 1.350 -3.750 -2.036; H 3.088 -3.369 -2.047; H 3.523 -1.139 -2.188; H 3.886 2.098 -1.215; H 2.982 2.171 -2.718; H 4.285 0.975 -2.536; C -1.579 0.170 -1.312; C -1.518 1.376 -0.660; H -1.071 0.021 -2.259; H -2.326 -0.572 -1.053; H -2.234 1.620 0.113; H -0.949 2.204 -1.064; C -0.064 1.249 1.751; C 0.425 -0.005 2.015; H 0.599 2.068 1.502; H -1.071 1.519 2.040; H -0.190 -0.760 2.495; H 1.492 -0.204 2.000"}}, {"species": "H2", "name": "hydrogen", "formula": "H2", "smiles": "[H][H]", "spin": "singlet"}, {"species": "CoH(C2H4)2", "name": "bis(ethylene)hydridocobalt", "formula": "C4H9Co", "spin": "triplet", "⟨S²⟩_in_ωB97M-V": 2.033, "spins_tried": ["singlet", "triplet"], "electronic_energies_of_other_low_spins_over_this_one_kJ_per_mol": {"singlet": {"ωB97M-V": 78.9, "PBE0-D3(BJ)": 82.5, "r²SCAN-D4": 39.4, "ωB97M(2)": -70.8}}, "starts_relaxed": {"by the learned potential": 66, "by DFT, until clearly higher": 2}, "in_PBE0-D3(BJ)": {"bonds_to_the_centre": [{"ligand": "H", "count": 1, "distances_Å": {"Co–H": 1.574}, "bond_order": 0.49, "relaxed_force_constant_N_per_m": 181, "ligand's_intrinsic_charge_e": -0.45}, {"ligand": "C2H4", "count": 2, "binds": "by 2 of its 2 possible donor atoms", "distances_Å": {"Co–C": [2.03, 2.107]}, "sum_of_those_bonds'_orders": 0.69, "ligand's_intrinsic_charge_e": -0.27}], "angles_degrees": {"C2H4–Co–C2H4": [121], "C2H4–Co–H": [118]}, "centre's_charge_e": {"intrinsic": 0.98, "Bader": 0.75}, "centre's_intrinsic_spin_population": 2.11, "dipole_moment_D": 2.32, "highest_filled_level_eV": -6.0, "orbital_gap_eV": 4.68, "zero_point_energy_kJ_per_mol": 295.4, "entropy_at_298_K_J_per_mol_K": 359, "strongest_harmonic_infrared_bands_[cm⁻¹,km/mol]": [[377, 68], [446, 36], [1274, 108], [1551, 38], [1773, 278]], "atoms_Å": "Co 0.000 0.000 0.000; H 0.618 -1.141 -0.892; C -1.665 0.377 -1.099; C -1.785 1.119 0.063; H -2.142 -0.593 -1.191; H -1.365 0.833 -2.035; H -2.359 0.737 0.901; H -1.600 2.184 0.072; C 1.703 0.628 0.911; C 0.659 1.301 1.521; H 2.331 1.107 0.169; H 2.113 -0.276 1.349; H 0.237 0.932 2.451; H 0.449 2.337 1.293"}}, {"species": "Hacac", "name": "acetylacetone (enol)", "formula": "C5H8O2", "smiles": "CC(=O)/C=C(/C)O", "spin": "singlet"}], "notes_on_the_results": {"doubts": ["The methods disagree on the spin of Co(acac)(C2H4)2: the singlet is lower in ωB97M(2). Every value is for the triplet.", "The methods disagree on the spin of CoH(C2H4)2: the singlet is lower in ωB97M(2). Every value is for the triplet."]}, "run_times": ["search over shapes, conformers and spins, with the learned potential OrbMol-v2, 4 runs (2 to 27 atoms): 10 to 490 s each on 4 vCPUs (AMD EPYC).", "PBE0-D3(BJ) relaxations and vibrations, in the DFT code (27 atoms): 1,224 s on 16 vCPUs (AMD EPYC).", "single points in four functionals, with PBE0's charges and bond orders, in the DFT code, 3 runs (27 to 29 atoms): 320 to 406 s each on 16 vCPUs (AMD EPYC).", "PBE0-D3(BJ) relaxations and vibrations, in the DFT code, 3 runs (2 to 15 atoms): 3 to 363 s each on 4 vCPUs (AMD EPYC).", "single points in four functionals, with PBE0's charges and bond orders, in the DFT code, 4 runs (2 to 15 atoms): 10 to 465 s each on 4 vCPUs (AMD EPYC).", "CCSD(T) in a triple-zeta basis, and MP2 in a quadruple-zeta one, in the DFT code, 2 runs (27 to 29 atoms): 248 to 434 s each on one H200.", "CCSD(T) in a triple-zeta basis, and MP2 in a quadruple-zeta one, in the DFT code (2 atoms): 3 s on 4 vCPUs (AMD EPYC).", "CCSD(T) in a triple-zeta basis, and MP2 in a quadruple-zeta one, in the DFT code, 2 runs (14 to 15 atoms): 54 to 653 s each on 16 vCPUs (AMD EPYC).", "search for the saddle point, with the learned potential OrbMol-v2 (29 atoms): 741 s on 4 vCPUs (AMD EPYC).", "PBE0-D3(BJ) saddle search and vibrations, in the DFT code (29 atoms): 445 s on 16 vCPUs (AMD EPYC)."]}